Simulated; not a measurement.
{"property": "adsorption energy", "adsorbate": "SiMe2(NMe2)2", "adsorbate_name": "bis(dimethylamino)dimethylsilane", "adsorbate_formula": "C6H18N2Si", "surface": "bare NiAl(110)", "series": ["Adsorption of SiMe2(NMe2)2 on bare silicides and aluminides, changing the compound"], "definition": "The energy of the slab with one adsorbate, less those of the relaxed clean slab and the free adsorbate, so that a negative one means binding. It has no zero-point, thermal or spin–orbit term.", "method": "Plane-wave PAW DFT, with a dipole correction and Gaussian smearing of 0.2 eV, extrapolated to none. r²SCAN+rVV10 relaxed the slabs at a cutoff of 570 eV with a shifted 2×2 mesh, and their energies are single points with a Γ-centred 3×3 mesh. rev-vdW-DF2 and vdW-DF2 each relaxed the lowest structure and its references again, with no search of its own (so a looser form may be lower in it) and with the slab scaled to its own lattice, at 510 eV (570 for vdW-DF2). The free adsorbate is in a box, at Γ with 0.01 eV of smearing, relaxed from a conformer that the learned potential OrbMol chose. The DFT code's cutoffs are the middle of a smooth edge, and its single points have its search for lower electronic states. The slab's runs have no spin.", "slab": "The slab was cut from the bulk crystal, with 4 atomic layers. The lowest 2 are held at the bulk's places. Its cell has 32 Ni and 32 Al, and one adsorbate on one side, which is 1.08 per nm².", "search": "The learned potential PET-MAD with D3 and another learned potential proposed poses from 240 starts and 48 further moves. DFT took a few steps in 10 trials, and went on to relax 2. The search was for the whole molecule, and didn't look for its reactions, whose products may lie much lower. Starts were put in contact, so a barrier may lie between the gas and a structure here.", "known_errors": "Against 16 measured energies of NH₃ and small organic molecules on Cu, Ag, Au and Pt, r²SCAN+rVV10 failed our check. It missed them by 0.22 eV on average (31% of their mean), always binding too strongly, and changes between like cases by 0.22 eV (42%). The other methods' errors in the energies were 11% in rev-vdW-DF2, 34% in vdW-DF2 and 55% in RPBE (4 cases). None of those adsorbates had Si. Against the RPA on its own structures, on Cu, Ru, Mo and TiN, r²SCAN+rVV10 bound molecules more strongly by 0.42 eV on average (44%, in 38 cases), and atoms and radicals by 0.45 eV (12%, in 17). rev-vdW-DF2 did so by 21% and 13%. In 70 random cases, two searches that were at least as thorough as this one differed by over 0.05 eV in five (by up to 1.2 eV, or about 50%), and in a sixth only one of them found a minimum with the molecule whole. So a lower structure is missed in a few per cent or more. In 25 cases, 1.3 to 2 times the area moved the energy by 0.02 eV on average (1%), and 0.19 at most. On ten metallic faces two more held layers moved CO's and O's energies by 0.06 eV on average (2%), and by 0.13 at most.", "adsorption_energy_eV": {"r²SCAN+rVV10": -1.13, "rev-vdW-DF2": -1.02, "vdW-DF2": -0.58}, "agreement": "The 3 functionals agree on the sign. They span 0.55 eV, or 49% of r²SCAN+rVV10's value.", "log10_of_the_desorption_rate_per_s": {"about": "Only an estimate, which takes the binding energy for the barrier. Its prefactor of 1e16 per second is assumed, and could be off by two or three powers of ten. Each 0.1 eV of error in the energy is about another, and r²SCAN+rVV10 mostly binds too strongly, so the true rate is probably higher, and may lie outside the range. A reaction may come first.", "150 °C": {"r²SCAN+rVV10": 3, "range_over_the_functionals": [3, 9]}, "300 °C": {"r²SCAN+rVV10": 6, "range_over_the_functionals": [6, 11]}}, "in_r²SCAN+rVV10": {"geometry": {"about": "A bond here is a distance within 0.4 Å of the sum of two covalent radii, or 0.3 Å with H.", "binding": "2 of its N are each bonded to 1 Al of the surface.", "bonds_to_the_surface": {"adsorbate N (which had bonds to 2 C and 1 Si) to surface Al": {"ang": [2.31, 2.31], "bond_index_ICOBI": [0.31, 0.31]}}, "height_of_its_lowest_N_over_the_outermost_Al_and_Ni_ang": 2.65, "its_most_changed_bonds_free_and_adsorbed_ang": {"Si–N": [[1.724, 1.798], [1.724, 1.798]], "C–N": [[1.445, 1.487], [1.445, 1.486], [1.448, 1.485], [1.448, 1.485]], "Si–C": [[1.871, 1.851], [1.871, 1.873]]}, "largest_move_in_the_slab_but_for_H_ang": {"Al": 0.26}, "shortest_distance_to_its_periodic_images_ang": 4.31}, "parts_of_the_energy_eV": {"straining_the_slab": 0.27, "straining_the_adsorbate": 0.69, "between_its_periodic_images_without_the_slab": -0.02, "joining_the_two_in_those_shapes": -2.07}, "rVV10's_term_within_the_whole_eV": -0.74, "bader_charges_e": {"net_on_the_adsorbate's_atoms": -0.22, "at_its_closest_bonds_before_and_after": {"adsorbate N (which had bonds to 2 C and 1 Si)": [-1.53, -1.56], "surface Al": [1.51, 1.7]}}, "dipole_of_the_free_adsorbate_debye": 0.06, "work_function_clean_and_covered_eV": [4.87, 2.79], "other_relaxed_structures": [{"binding": "1 of its N is bonded to 1 Al of the surface.", "closest_bonds": ["adsorbate N (which had bonds to 2 C and 1 Si) to surface Al, 2.22 Å"], "energy_from_the_same_zero_eV": -0.94}], "structure": {"about": "In Å, from the slab's nearest atom, with z along the outward normal.", "cell_ang": [[11.43, 0.0, 0.0], [-5.715, 8.082, 0.0], [0.0, 0.0, 27.0]], "adsorbate": ["Si -1.42 -0.56 3.10", "C -1.43 0.06 4.87", "H -2.30 -0.34 5.40", "H -0.54 -0.30 5.40", "H -1.45 1.15 4.96", "C -1.38 -2.41 3.16", "H -0.48 -2.76 3.67", "H -1.40 -2.85 2.16", "H -2.24 -2.78 3.71", "C 0.36 1.47 2.71", "N 0.06 0.07 2.30", "C 1.22 -0.76 2.74", "H -0.45 2.14 2.43", "H 0.56 1.54 3.78", "H 1.25 1.81 2.16", "H 1.17 -1.75 2.28", "H 1.26 -0.85 3.83", "H 2.14 -0.28 2.40", "C -4.04 -0.87 2.72", "N -2.92 0.02 2.31", "C -3.29 1.40 2.74", "H -3.93 -1.85 2.25", "H -4.98 -0.44 2.38", "H -4.08 -0.97 3.81", "H -2.50 2.10 2.49", "H -3.51 1.43 3.81", "H -4.18 1.71 2.18"], "nearest_atoms_of_the_slab": ["Al 0.00 0.00 0.00", "Al -2.85 0.00 0.00", "Ni 1.43 2.01 -0.47", "Ni -4.27 2.01 -0.47", "Ni -1.42 -2.02 -0.46", "Ni -4.26 -2.02 -0.47", "Ni 1.42 -2.02 -0.47", "Al 2.87 0.00 -0.32", "Al -5.72 0.00 -0.32", "Ni -1.43 2.01 -0.47", "Al 0.01 -4.05 -0.29", "Al -2.86 -4.05 -0.30", "Al 0.00 4.04 -0.30", "Al -2.85 4.04 -0.29"]}}, "as_the_other_functionals_relaxed_it": {"rev-vdW-DF2": {"lattice_longer_by_percent": 0.8, "binding": "Its N is near enough to the surface's Al for a long or partial bond.", "distance_from_its_N_to_Al_ang": 2.34}, "vdW-DF2": {"lattice_longer_by_percent": 2.8, "binding": "No atom of it is within bonding distance of the surface, and it has no ordinary hydrogen bond.", "distance_from_its_N_to_Al_ang": 3.07}}, "orbital_levels_from_the_vacuum_eV": {"about": "An empty level within 1.2 eV of the vacuum is left out.", "r²SCAN+rVV10": {"free_adsorbate": {"highest_filled": -4.92}}}, "runs_below": "They are those on the slab with its adsorbate, and any that ran out of memory. The references' had like inputs, and are left out with their warnings. The first steps were stopped after six on purpose, which the DFT code can call a failure.", "run_times": ["relaxations with a learned potential, and not DFT (91 atoms): 65 s on one shared H100.", "search for poses with the learned potential PET-MAD-S 1.6.0 and D3 (91 atoms): 1,214 s on 16 vCPUs (AMD EPYC).", "r²SCAN+rVV10 first steps from several poses in the DFT code, 3 runs (91 atoms): 490 to 643 s each on 8 vCPUs (AMD EPYC, Intel Xeon).", "r²SCAN+rVV10 relaxation, 2 runs (91 atoms): 38 to 55 s each on 8 vCPUs (AMD EPYC).", "r²SCAN+rVV10 single point, 2 runs (91 atoms): 269 to 602 s each on 8 vCPUs (AMD EPYC).", "rev-vdW-DF2 relaxation (91 atoms): 118 s on 8 vCPUs (AMD EPYC).", "rev-vdW-DF2 single point (91 atoms): 52 s on 8 vCPUs (AMD EPYC).", "vdW-DF2 relaxation (91 atoms): 300 s on 8 vCPUs (AMD EPYC).", "vdW-DF2 single point (91 atoms): 119 s on 8 vCPUs (Intel Xeon)."]}